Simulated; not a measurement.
{"formula": "LaMg4Cu", "space_group": "Pmma", "property": "orbital make-up of the electronic states", "method": {"name": "r²SCAN, with Löwdin's projections of the states", "program": "our DFT code", "known_error": "In our tests on 61 crystals, our DFT code and VASP agreed within 0.05 eV on a centre and 1 point on a share nine times in ten, but another choice of orbitals often changes a share by 10 to 60% of itself, and typically moves a centre by 0.1 eV, or by 0.3 for an early metal's d and 0.7 for a metal's p."}, "notes": ["Our DFT code projects the states on free atoms' orbitals, made orthogonal by Löwdin's method, and our own script averages over energy, so counts and shares are approximate.", "A shell's centre is the mean energy of the middle 80% of its filled states, over all its element's atoms, and its marks are the means around their 10% and 90% points. Its count includes its share of the bonds, so a formally empty shell has one too.", "Energies are from the Fermi level, and states are counted down to −12 eV, or −17 for La 5d. A shell may have gaps between its marks, so its centre is a mean and needn't be a level. Weight in a distant band can pull a mark far out, and the centre too.", "Densities of states are of both spins, and are converged to about 5%, except beside narrow peaks and in dips. Those at the Fermi level are averaged over about 0.1 eV, so beside a steep edge they take in its tail.", "The d shell of La is wide enough to take in part of the neighbours' states, so its weight in the filled states and at the Fermi level can be too high.", "The f shell of La is empty in the free atom, so its count is mixed in from other states, and its weight in the filled states and at the Fermi level depends much on the projection."], "caution": "Some of these results are doubtful; see the notes after them.", "structure": {"cell": {"a": 8.588, "b": 4.32, "c": 7.583}, "sites": [["La", "2e", 0.25, 0, 0.4023], ["Mg", "2a", 0, 0, 0], ["Mg", "2f", 0.25, 0.5, 0.0484], ["Mg", "4j", 0.0637, 0.5, 0.7027], ["Cu", "2e", 0.25, 0, 0.8031]], "relaxed_in": "r²SCAN", "starting_structure": "a calculated one from the Alexandria database"}, "values": {"filled_shells": {"La 5d": {"electrons_per_atom": 2.9, "centre_eV": -1.22, "lower_mark_eV": -3.3, "upper_mark_eV": -0.2}, "La 4f": {"electrons_per_atom": 0.1, "centre_eV": -0.85, "lower_mark_eV": -2.9, "upper_mark_eV": -0.1}, "Cu 3d": {"electrons_per_atom": 9.8, "centre_eV": -3.22, "lower_mark_eV": -3.5, "upper_mark_eV": -2.8}}, "states_at_the_fermi_level_per_eV_per_atom": 0.56, "mean_states_per_eV_per_atom_in_ranges_from_the_fermi_level": {"−1.5 to 0 eV": 0.54, "−0.3 to 0 eV": 0.68, "0 to 0.3 eV": 0.49, "0 to 1.5 eV": 0.56}, "shares_at_the_fermi_level_percent": {"La 5d": 47, "La 4f": 3, "Cu 3d": 1, "the rest": 48}, "states_at_the_fermi_level_per_eV_per_atom_of_its_element": {"La 5d": 1.59, "La 4f": 0.11, "Cu 3d": 0.049}}, "ground_state": {"method": "r²SCAN", "program": "our DFT code", "energy_above_hull_meV_per_atom": 16, "magnetic_order": "none"}, "notes_on_the_results": {"notes": ["Within 1.5 eV of the Fermi level the density of states, per eV and atom and averaged over about 0.1 eV, is highest (0.77) at the upper end of that range. Within 1.5 eV of the Fermi level it is lowest (0.37) at −1.45 eV.", "The rest of the states lies in shells that aren't named, such as most elements' outer s, or in no orbital, as between the atoms. At the Fermi level it is so large that the named shells are a poor description. Most metals' empty p shells aren't projected on, so their neighbours' counts and shares take in part of that weight."]}, "run_times": {"this_property": ["Our DFT code, r²SCAN single point with density of states (12 atoms, 160 k-points, 1,080-point k-mesh for the density of states): 51 s on 16 vCPUs (Intel Xeon)."]}}